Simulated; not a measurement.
{"formula": "W6Mo5Fe", "space_group": "P-1", "property": "altermagnetism and spin splitting", "method": {"name": "r²SCAN", "program": "dft", "known_error": "Its classing of a given order agreed with a second analysis for all 137 antiferromagnets in our tests, so it is as sure as the calculated order and structure."}, "notes": ["In the calculated order, spins are opposed in all of the Fe–Fe pairs at 5.21 Å and in none at 5.45 Å. The real crystal's pattern can be another.", "The values leave out spin–orbit coupling.", "The remaining notes are on the crystal's structure and ground state.", "r²SCAN puts the magnetic metals Cr, Fe and Co too low in energy beside many of their compounds, so one that has been made can seem unstable, most of all where that element is among its competing phases.", "r²SCAN can give a metal moments that are too large, or that the real one lacks, and can choose the wrong order."], "structure": {"cell": {"a": 5.214, "b": 5.449, "c": 6.848, "alpha": 82.47, "beta": 78.04, "gamma": 79.9}, "sites": [["W", "2i", 0.1643, 0.0866, 0.3305], ["W", "2i", 0.166, 0.5832, 0.3321], ["W", "2i", 0.4975, 0.7479, 0.9997], ["Mo", "1a", 0, 0, 0], ["Mo", "2i", 0.3309, 0.169, 0.6691], ["Mo", "2i", 0.333, 0.6671, 0.6672], ["Fe", "1c", 0, 0.5, 0]], "relaxed_in": "r²SCAN", "starting_structure": "a calculated one from the Alexandria database"}, "values": {"is_altermagnet": false, "largest_spin_moment_within_a_sphere_μB": 2.87}, "ground_state": {"method": "r²SCAN", "program": "dft", "energy_above_hull_meV_per_atom": 64, "magnetic_order": "antiferromagnetic"}, "notes_on_the_results": {"notes": ["It isn't an altermagnet, since a translation takes one spin's atoms to the other's, which makes the two spins' bands the same at every k-point. None of the orders that were searched is one."]}}